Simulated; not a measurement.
{"formula": "LuCrO4", "space_group": "I4_122", "property": "magnetic ground state among collinear orders", "method": {"name": "r²SCAN+U (U = 1 eV on Cr)", "program": "dft", "known_error": "On oxides and halides with a U in our tests, it told rightly whether a magnet has a net moment or is an antiferromagnet in 158 of 184, missed measured ordered moments by 0.3 μB on average, and gave an order to 10 of 11 that really have none. Its competing phases and elements may have used one too. Put on one zero, their energies agreed within 0.13 meV per atom in nine of ten, but about one magnetic run in fifty ended in another state."}, "notes": ["The moments are spins alone, and a site's is that within a sphere whose radius is about 0.4 of its atom's shortest bond.", "With a U, an order of the d orbitals can distort a crystal far more than it really does."], "caution": "Some of these results are doubtful; see the notes after them.", "values": {"magnetic_order": "ferromagnetic", "kind_of_order_is_decided_in_this_method": true, "net_moment_μB_per_formula_unit": 1.0, "magnetisation_T": 0.15, "site_moments_μB": {"Cr": 0.81}, "list_of_orders": [{"order": "parallel spins", "energy_meV_per_magnetic_atom": 0}, {"order": "spins opposed in 1/4 of the Cr–Cr pairs at 3.83 Å, 1/4 at 5.80 Å and half at 5.83 Å", "energy_meV_per_magnetic_atom": 5.7}, {"order": "spins opposed in 1/4 of the Cr–Cr pairs at 3.83 Å, 3/4 at 5.80 Å and half at 5.83 Å", "energy_meV_per_magnetic_atom": 6.0}, {"order": "spins opposed in half of the Cr–Cr pairs at 3.83 Å, half at 5.80 Å and half at 5.83 Å", "energy_meV_per_magnetic_atom": 10.5}, {"order": "spins opposed in all of the Cr–Cr pairs at 3.83 Å, all at 5.80 Å and none at 5.83 Å", "energy_meV_per_magnetic_atom": 18.5}]}, "structure": {"cell": {"a": 7.002, "c": 6.172}, "sites": [["Lu", "4a", 0, 0, 0], ["Cr", "4b", 0, 0, 0.5], ["O", "16g", 0.0044, 0.6856, 0.9259]], "relaxed_in": "r²SCAN+U (U = 1 eV on Cr)", "starting_structure": "a measured one from the Crystallography Open Database"}, "measured": ["The measured magnetic order is antiferromagnetic, down to 1.8 K, by magnetic susceptibility (Tezuka et al., Journal of Materials Chemistry, 2002).", "A real order can be non-collinear, or repeat over a longer distance than any of the few arrangements that are calculated."], "ground_state": {"method": "r²SCAN+U", "program": "dft", "energy_above_hull_meV_per_atom": 0}, "notes_on_the_results": {"notes": ["By their coarse meshes of k-points, the list's energies can be several meV off.", "The crystal's structure is within 0.1 Å of space group I4_1/amd.", "The crystal's relaxation began in space group I4_1/amd with 12 atoms in the primitive cell, and didn't keep that symmetry.", "Learned potentials relaxed some other structures of this formula and put them higher, and DFT didn't calculate them, so one may still be lower.", "This is the lowest state found from 13 collinear starts. The list's distances and energies, per Cr, are from rougher runs with fewer k-points, on the structure relaxed from parallel spins. With the two compared states relaxed and with the full k-points, the best other state lies 5.9 meV per Cr higher. The list leaves out further states, from +11.5 up.", "The electrons with a U may settle in several states, and this is the lowest that a search found in this cell. The orbitals with a U have less symmetry than the starting structure, and the atoms were free to follow. A run that starts from free atoms' orbitals, with high parallel spins, ends instead in a metal. Before DFT's relaxation, which may have begun from a structure that a learned potential had relaxed, that lies 3 meV per atom above the lowest state that a search of the orbitals finds.", "In our tests on oxides of tetravalent or pentavalent Cr, so narrow a gap in r²SCAN with a U was typically a quarter of HSE06's. So it may be several times too narrow, though the only one that we could set against measurement was too wide."]}}